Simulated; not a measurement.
{"formula": "Li4LaAg5", "space_group": "P4/mmm", "property": "vacancy", "of": {"defect": "La vacancy", "charge": 0}, "method": {"name": "r²SCAN supercell, relaxed in a fixed cell", "program": "dft", "known_error": "In 25 pure metals the vacancy's energy was 0.3 eV from the measured one on average and up to 1.1 eV off; no alloy or metallic compound was checked, and of magnetic compounds only two oxides, whose O vacancies were 0.3 and 0.9 eV too high."}, "notes": ["It is in a supercell of 80 atoms that repeats every 9.4 Å.", "In the compound the chemical potential of La is at most its element's, and wherever it is lower, the vacancy costs less by as much."], "caution": "Some of these results are doubtful; see the notes after them.", "structure": {"cell": {"a": 3.334, "c": 16.134}, "sites": [["Li", "2g", 0, 0, 0.2292], ["Li", "2g", 0, 0, 0.4098], ["La", "1a", 0, 0, 0], ["Ag", "1d", 0.5, 0.5, 0.5], ["Ag", "2h", 0.5, 0.5, 0.1427], ["Ag", "2h", 0.5, 0.5, 0.3204]], "relaxed_in": "r²SCAN", "starting_structure": "a calculated one from the Alexandria database"}, "values": {"formation_energy_with_its_atom_put_in_its_element_eV": 0.84, "the_same_with_no_atom_moved_eV": 1.4, "element_as": "double hcp La (space group P6_3/mmc)", "change_of_net_moment_muB": null}, "ground_state": {"method": "r²SCAN", "program": "dft", "energy_above_hull_meV_per_atom": 48, "magnetic_order": "none"}, "notes_on_the_results": {"notes": ["Another defect let the crystal relax to a form that is 5 meV per atom lower, so the crystal may be unstable, though in a metal so small a gain may come from the sampling of k-points.", "Relaxing moves the nearest atoms: 8 Ag by 0.06 Å outwards; 4 La by 0.36 Å inwards; 2 Li by 0.09 Å inwards.", "A learned potential (PET-OMat) gave DFT its first guess. It finds the crystal itself ready to distort, which may be its own error, so it didn't look for other minima, and one may be lower. From the undistorted crystal, DFT reached the same energy.", "It came out with a moment of 1.0 μB, which isn't settled, since r²SCAN gives false moments to some non-magnetic metals."]}, "run_times": {"this_property": ["The learned potential PET-OMat, relaxations of a supercell with a vacancy (79 atoms, 1 defect position): 68 s on 16 vCPUs (AMD EPYC).", "r²SCAN relaxation in a fixed cell, 5 runs (18 k-points): from 23 s (80 atoms, 3 steps) to 43 s (79 atoms, spin-polarised, 3 steps) on 16 vCPUs (AMD EPYC), summing to 2.7 min.", "r²SCAN single point, 6 runs (79 atoms, spin-polarised): from 30 s (18 k-points) to 2.0 min (100 k-points) on 16 vCPUs, summing to 5.5 min.", "r²SCAN single point, 2 runs (10 atoms): 10 s (144 k-points) and 25 s (800 k-points) on 4 vCPUs (Intel Xeon).", "Together these used 2.5 vCPU-hours.", "Its runs, timed or not, include those on the perfect crystal, but not any shared ones behind its element's energy."]}}